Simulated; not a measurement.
{"film": "amorphous In–Ga–Zn oxide (In:Ga:Zn = 3:1:2)", "defect": "an oxygen vacancy", "method": "Plane-wave PAW DFT in VASP 6.6.1, with the potentials In_d, Ga_d_GW, Zn, O and H, at 450 eV, in a periodic amorphous cell of about 72 metal atoms, made self-consistent at the one k-point (¼, ¼, ¼). Each run begins with a rough one in PBEsol, which in a charged cell gives a BRMIX warning, as it starts from neutral atoms. Every run is a single point at a structure that r²SCAN relaxed in our DFT code, in a cell that a learned potential had quenched. A defect's structure is a minimum from a search about one site. It needn't be the lowest there, nor its charge the stable one. The cell has one defect for about 100 O, and a uniform background cancels any charge. Its O are matched to the perfect film's by the least movement, which also names any vacant site, and a distance from the defect is from the nearest of that site and its H. r²SCAN and LAK are meta-GGAs, and HSE06 is a screened hybrid. A hyperfine coupling, as ESR or ENDOR sees it, is between the cell's one unpaired electron and a nucleus, with the atoms at rest, scalar relativity and no spin–orbit coupling. It has an isotropic (Fermi contact) part and a dipolar one, and its principal values include both. The core's polarisation is included for O, and left out for the metals. The nuclear g-factors are 5.586 for ¹H, −0.758 for ¹⁷O, 1.231 for ¹¹⁵In, 1.344 for ⁶⁹Ga and 0.350 for ⁶⁷Zn, from PySCF's table. An atom's spin is that within its own sphere, so the atoms' spins add up to less than one, and H's small sphere holds only about 37% of a neutral H atom's. The spread is the share of the atoms over which the spin lies, by the participation ratio of their spins' sizes. The pattern's standard deviation is that in field of all the ESR lines together, resolved splittings included, from the couplings of all the cell's In, Ga and H, taken as those isotopes, over all directions, at a g of 2 and in a much greater field. It isn't one line's width, and where one nucleus gives most of it, ESR may see separate lines. In, Ga and Zn count as bonded to O within 2.65, 2.35 and 2.5 Å, and to H within 2.45, 2.2 and 2.25, and H to O within 1.3. Sites with no such form, which can be most of them, give no value. Two sites that lead to one form count once, and a quantity is over those that have it in all its methods.", "film's_making": "The film is modelled by 7 cubic, periodic and stoichiometric cells of 168 atoms, with no surface and no hydrogen of their own. A learned potential cooled each from a melt, at 10 K/ps from 1,900 to 700 K, at no pressure. 1 more of this film's cells was dropped for beginning to crystallise. r²SCAN relaxed the cells to zero pressure, though a cube keeps a shear stress of about 1 GPa, and aged them: it put a vacancy (neutral, and +2) or a proton at each O, or a hydride beside each metal atom, relaxed, undid that and relaxed again, and kept any form that was over 0.04 eV lower with no O–O or metal–metal bond. A wider search can still find lower ones. A sputtered or ALD film isn't made so, and its structure may differ.", "known_errors": "Such a form is almost never the stable one, and many sites have none. Of about 2,100, 99% lay over the mean of the two neighbouring charges in HSE06, and a neutral H atom by 1.7 to 3.2 eV. In eight small radicals in r²SCAN, each element's largest principal values were on average within 3% of those of PySCF with all electrons. In another, whose spin lies in a p orbital of O, r²SCAN's isotropic part there was 50% too large, and HSE06's 4%. At a Zn with spin in its d shell, the core's term that is left out can exceed the isotropic coupling. In six defects' cells in r²SCAN, four k-points moved the largest isotropic coupling by at most 3%, though in three the gap closed, so a larger cell, which wasn't tried, might not hold the electron so. LAK's and HSE06's values are at r²SCAN's structure, and would differ at their own. No second code has repeated a film.", "lab_check": "Against the largest principal values at ten nuclei, of interstitial Zn in ZnSe, H in CaF₂, muonium in MgO and the radicals ZnH, GaO and InO, HSE06's median miss was 5%, with eight within 30%, which passes our bars of 15% and three quarters. r²SCAN's was 5%, and LAK's 6%. But the only Ga and In among them, in GaO and InO, were 46 and 68% too small in HSE06, 30 and 44% in r²SCAN, and 10 and 12% in LAK. We found no measured coupling of a vacancy, or in a film.", "summary_of": "Hyperfine couplings", "density_g/cm³": 6.19, "cells": 7, "the standard deviation of the whole ESR pattern at charge +1, in mT": {"values": 17, "how_many_of_those_are_of_a_form_that": {"is shallow in r²SCAN, and may ionise in a larger cell": 9, "lies over another that a wider search found at its site": 1, "is a separate and much higher structure": 1, "relaxes to another structure in HSE06": 1}, "mean": {"r²SCAN": 226.9, "LAK": 232.8, "HSE06": 246.6}, "standard_deviation": {"r²SCAN": 158.7, "LAK": 172.8, "HSE06": 176.9}, "least": {"r²SCAN": 24.2, "LAK": 22.7, "HSE06": 23.8}, "most": {"r²SCAN": 531.3, "LAK": 609.4, "HSE06": 607.3}}, "¹¹⁵In's isotropic coupling at the metal with the most spin at charge +1, in MHz": {"values": 10, "how_many_of_those_are_of_a_form_that": {"is shallow in r²SCAN, and may ionise in a larger cell": 6}, "mean": {"r²SCAN": 3156, "LAK": 3279, "HSE06": 3457}, "standard_deviation": {"r²SCAN": 1199, "LAK": 1382, "HSE06": 1350}, "least": {"r²SCAN": 1593, "LAK": 1599, "HSE06": 1761}, "most": {"r²SCAN": 5166, "LAK": 5934, "HSE06": 5913}}, "⁶⁹Ga's isotropic coupling at the metal with the most spin at charge +1, in MHz": {"values": 6, "how_many_of_those_are_of_a_form_that": {"lies over another that a wider search found at its site": 1, "is shallow in r²SCAN, and may ionise in a larger cell": 2, "is a separate and much higher structure": 1, "relaxes to another structure in HSE06": 1}, "mean": {"r²SCAN": 1367, "LAK": 1435, "HSE06": 1413}, "standard_deviation": {"r²SCAN": 708, "LAK": 767, "HSE06": 738}, "least": {"r²SCAN": 542, "LAK": 532, "HSE06": 541}, "most": {"r²SCAN": 2555, "LAK": 2732, "HSE06": 2676}}}